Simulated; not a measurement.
{"formula": "CaRu2As2", "space_group": "I4/mmm", "property": "electric field gradients and quadrupole couplings", "method": {"name": "r²SCAN", "program": "dft", "known_error": "In our tests on 74 crystals, 83 quadrupole couplings of various elements lay typically 10% from the measured ones, and within 25% four times in five, though small ones can be far off."}, "notes": ["The gradients are for atoms at rest. Vzz is the tensor's principal value of largest size. A coupling is the size of eQVzz/h, for the isotope's tabulated quadrupole moment Q (Stone, IAEA, INDC(NDS)-0833, 2021)."], "caution": "Some of these results are doubtful; see the notes after them.", "structure": {"cell": {"a": 4.179, "c": 10.366}, "sites": [["Ca", "2a", 0, 0, 0], ["Ru", "4d", 0, 0.5, 0.25], ["As", "4e", 0, 0, 0.3664]], "relaxed_in": "r²SCAN", "starting_structure": "a calculated one from the Materials Project"}, "values": {"sites": {"Ca": {"Vzz_1e21_V_per_m2": -2.04, "asymmetry": 0.0, "isotope": "43Ca", "quadrupole_coupling_size_MHz": 2.01, "highest_NQR_line_MHz": 0.43}, "Ru": {"Vzz_1e21_V_per_m2": 1.66, "asymmetry": 0.0, "isotope": "101Ru", "quadrupole_coupling_size_MHz": 18.4, "highest_NQR_line_MHz": 5.53}, "As": {"Vzz_1e21_V_per_m2": 8.61, "asymmetry": 0.0, "Vzz_axis": "along c", "isotope": "75As", "quadrupole_coupling_size_MHz": 64.7, "highest_NQR_line_MHz": 32.4}}}, "ground_state": {"method": "r²SCAN", "program": "dft", "energy_above_hull_meV_per_atom": 0, "magnetic_order": "none"}, "notes_on_the_results": {"notes": ["By Löwdin's projections, As's p orbital along the axis of Vzz holds 1.09 electrons, and the two across it 1.21 each on average. These counts move charge from anions to cations, so they compare only between sites with like neighbours, and to about 0.03 electron. So small an imbalance says little about the gradient.", "At Ca and Ru, a coarser mesh of k-points may change the gradient by up to a quarter, or by 0.04 × 10²¹ V/m² where it is small."]}, "run_times": {"this_property": ["r²SCAN single point with electric field gradients, 2 runs (5 atoms): 10 s (2,025 k-points) and 25 s (4,608 k-points) on 4 vCPUs.", "r²SCAN single point (5 atoms, 972 k-points): 11 s on 4 vCPUs (AMD EPYC).", "Together these used 3.1 vCPU-minutes."]}}